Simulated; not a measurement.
{"formula": "Ca2CrTaO6", "space_group": "P2_1/c", "property": "electric field gradients and quadrupole couplings", "method": {"name": "r²SCAN+U (U = 1 eV on Cr)", "program": "dft", "known_error": "In our tests on 74 crystals, none a known magnet or with a U, 83 quadrupole couplings lay typically 10% from the measured ones, but small ones can be far off, and in four salts with nearly degenerate d orbitals Fe's Mössbauer splittings were mostly 1.6 to 3 times too large."}, "notes": ["The gradients are for atoms at rest. Vzz is the tensor's principal value of largest size. A coupling is the size of eQVzz/h, for the isotope's tabulated quadrupole moment Q (Stone, IAEA, INDC(NDS)-0833, 2021). A site's number counts its element's sites in the structure's order.", "Spin–orbit coupling is left out, which can move the gradients at and beside Ta. In our tests it moved some heavy elements' by next to nothing, and Bi's in Bi₂Se₃ by over half.", "The gradients are those of the magnetic state, whose order, uneven filling of the orbitals or slight distortion can give a site a gradient or an asymmetry that the structure's symmetry forbids. Where it makes a site's atoms differ, the largest is given. An NQR line leaves out the hyperfine field of that order, which would split it.", "The remaining notes are on the crystal's structure and ground state.", "In our tests on oxides, the gap in r²SCAN with a U missed measured ones by 0.5 eV on average, and was about as often too wide as too narrow.", "r²SCAN+U can choose the wrong magnetic order, or give one to a crystal that really has none."], "caution": "The crystal's structure or ground state is in some doubt; see the notes after the results.", "structure": {"cell": {"a": 5.406, "b": 5.517, "c": 9.393, "beta": 124.93}, "sites": [["Ca", "4e", 0.2383, 0.0454, 0.7486], ["Cr", "2a", 0, 0, 0], ["Ta", "2d", 0.5, 0, 0.5], ["O", "4e", 0.1639, 0.2067, 0.4574], ["O", "4e", 0.2495, 0.7088, 0.455], ["O", "4e", 0.3343, 0.0235, 0.2503]], "relaxed_in": "r²SCAN+U (U = 1 eV on Cr)", "starting_structure": "a calculated one from the Materials Project"}, "values": {"sites": {"Ca": {"Vzz_1e21_V_per_m2": -2.13, "asymmetry": 0.3, "isotope": "43Ca", "quadrupole_coupling_size_MHz": 2.1, "highest_NQR_line_MHz": 0.446}, "Cr": {"Vzz_1e21_V_per_m2": -0.31, "asymmetry": 0.4, "isotope": "53Cr", "quadrupole_coupling_size_MHz": 1.11, "highest_NQR_line_MHz": 0.57}, "Ta": {"Vzz_1e21_V_per_m2": -3.43, "asymmetry": 0.64, "isotope": "181Ta", "quadrupole_coupling_size_MHz": 263, "highest_NQR_line_MHz": 53.9}, "O1": {"Vzz_1e21_V_per_m2": 3.24, "asymmetry": 0.57, "Vzz_axis": "towards a neighbouring Cr", "isotope": "17O", "quadrupole_coupling_size_MHz": 2.01, "highest_NQR_line_MHz": 0.57}, "O2": {"Vzz_1e21_V_per_m2": 3.28, "asymmetry": 0.55, "Vzz_axis": "towards a neighbouring Cr", "isotope": "17O", "quadrupole_coupling_size_MHz": 2.03, "highest_NQR_line_MHz": 0.579}, "O3": {"Vzz_1e21_V_per_m2": 3.4, "asymmetry": 0.22, "Vzz_axis": "towards a neighbouring Cr", "isotope": "17O", "quadrupole_coupling_size_MHz": 2.11, "highest_NQR_line_MHz": 0.626}}}, "ground_state": {"method": "r²SCAN+U", "program": "dft", "energy_above_hull_meV_per_atom": 0, "magnetic_order": "antiferromagnetic"}, "notes_on_the_results": {"notes": ["By Löwdin's projections, O1's p orbital along the axis of Vzz holds 1.62 electrons, and the two across it 1.70 each on average; O2's p orbital along the axis of Vzz holds 1.62 electrons, and the two across it 1.70 each on average; O3's p orbital along the axis of Vzz holds 1.62 electrons, and the two across it 1.70 each on average. These counts move charge from anions to cations, so they compare only between sites with like neighbours, and to about 0.03 electron. In our tests an imbalance of under 0.2 electron followed the gradient poorly.", "The remaining notes are on the crystal's structure and ground state.", "Learned potentials relaxed some other structures of this formula and put them higher, and DFT didn't calculate them, so one may still be lower."]}, "run_times": {"this_property": ["r²SCAN+U single point with electric field gradients (20 atoms, 200 k-points, spin-polarised): 50 s on 16 vCPUs (AMD EPYC).", "r²SCAN+U single point (20 atoms, 200 k-points, spin-polarised): 47 s on 16 vCPUs (AMD EPYC).", "Together these used 26 vCPU-minutes."]}}